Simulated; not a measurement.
{"material": "Im-3m Ta(100) on Pnma Ni₃B(001)", "family": "joints between two conductors", "design": {"substrate": "Ni3B", "film": "Ta", "fit": 1}, "method": "One abrupt interface between two stoichiometric slabs in vacuum, at 0 K, with the film strained to the substrate. Indices are on the axes of each space group's standard setting. Each crystal was relaxed beforehand in r²SCAN+rVV10 in VASP. The learned potential PET-MAD ranked its faces and endings, and with D3 chose the arrangement, and but for magnetic metals and some other magnets set the film's thinning and inner displacements and each slab's far face, which DFT holds as they are. r²SCAN+rVV10 in our DFT code (PAW, 480 eV, dipole correction) relaxed up to 6 Å on each side of the interface, and the same atoms of each slab alone, for up to three pairs of endings. The values are those of the pair with the highest work of separation less the cost of its two cuts, which is the potential's less what the bare slabs gain in DFT.", "check_against_measurements": {"summary": "The works were compared with published values for 30 pairs. The 6 pairs of solid elements, whose values rest on estimated surface energies, were 0.27 J/m² off (root mean square), but the 24 of a metal on a carbide, nitride or boride, mostly measured as liquid drops and then raised by 28% (the median by which the solid metals' calculated surface energies exceed their liquids' measured surface tensions), were 1.3 J/m² too high on average, and their differences hardly beat predicting none (1.15 against 1.26 J/m²). The work functions of 41 faces, nearly all of elements, were 0.31 eV off, and 0.11 eV too low on average. Works between other compounds, and the distance, are unchecked. About a fifth of the library was added after this comparison: most of its magnets, ordered alloys and semimetals, every crystal of over 24 atoms, and those with Pr, Nd or a noble gas.", "properties": {"work of separation": {"bar": "missed, with an error in a change of 1.18 J/m², against a bar of 0.45 and 1.44 for predicting no change", "least_change_taken_as_resolved": "1.45 J/m²"}, "contact potential": {"bar": "missed, with an error in a change of 0.41 eV, against a bar of 0.30 and 0.82 for predicting no change", "least_change_taken_as_resolved": "0.45 eV"}}}, "warnings": ["Nothing tests how far the two crystals would react in time, or whether this interface could be grown. Other faces, endings or oxygen contents can give very different values."], "caution": "Some of these results are doubtful; see the notes after them.", "substrate": {"formula": "Ni3B", "space_group": "Pnma", "lattice_lengths_A": [5.139, 6.54, 4.328], "face": "(001)", "cells_in_the_ending": 1, "outer_planes_before_relaxing": "B, NiB at 0.7 Å, Ni₂ at 0.9 Å, Ni₃ at 1.8 Å", "on_the_relaxed_bare_face": "each element's outermost atom lies at a depth of 0.0 Å for B and 0.1 Å for Ni", "bare_work_function_eV": 5.16}, "film": {"formula": "Ta", "space_group": "Im-3m", "lattice_lengths_A": [3.294, 3.294, 3.294], "face": "(100)", "cells_in_the_ending": 1, "outer_planes_before_relaxing": "Ta, Ta at 1.6 Å", "note": "The lattice lengths are the unstrained crystal's, and the bare levels the strained film's.", "bare_work_function_eV": 3.84}, "fit": "6 cells of Ta(100) on 2 of Ni₃B(001), with [001] along [010], in 67.2 Å² and 138 atoms; the film is strained by +4.0% and −0.7% in the plane and −2.1% along its normal", "values": {"work_of_separation_J_per_m2": 5.45, "shortest_distance_across_A": 2.28, "contact_potential_eV": -1.32}, "standard_errors": {}, "definitions": {"work_of_separation_J_per_m2": "The energy to part the interface into two relaxed slabs, with the film still strained.", "shortest_distance_across_A": "The shortest distance between an atom of the substrate and one of the film.", "contact_potential_eV": "The film's work function less the substrate's, on the bare faces that join."}, "search": ["the learned potential PET-MAD, with D3's dispersion, relaxed 30 placings of 3 pairs of endings, and has a work of separation of 5.83 J/m² for this one", "Ni₃B ends, before relaxing and in one cell of its face, in B, NiB at 0.7 Å, Ni₂ at 0.9 Å, Ni₃ at 1.8 Å"], "other_endings": ["in the same DFT with Ni₃B ending in NiB, Ni₂ at 0.4 Å, Ni₃ at 1.3 Å, B at 1.6 Å, which ranks 0.20 J/m² behind: contact potential −1.30 eV and work of separation 5.01 J/m², with a bare work function of 5.14 eV for Ni₃B and Ta–Ni nearest across (its joined cell's furthest atom, of Ni, moved 1.36 Å; less sure, for a rearranged joined cell)", "in the same DFT with Ni₃B ending in Ni₃, B at 0.4 Å, NiB at 1.1 Å, Ni₂ at 1.3 Å, which ranks 0.50 J/m² behind: contact potential −1.00 eV and work of separation 4.91 J/m², with a bare work function of 4.84 eV for Ni₃B and Ta–B nearest across (its joined cell's furthest atom, of Ta, moved 0.53 Å)"], "bonding": "shortest distance across 2.28 Å (Ta–Ni, the film's atom first); contacts within 1.17 times their covalent radii and 0.7 Å of both atoms' shortest: Ta–Ni 28.3 per nm² at 2.28–3.07 Å, Ta–B 25.3 per nm² at 2.35–2.55 Å", "structure": {"cell_A": [[0.0, 6.54, 0.0], [-10.278, 0.0, 0.0], [0.0, 0.0, 36.0]], "symbols": "Ni Ni Ni Ni Ni Ni B B Ni Ni Ni Ni Ni Ni B B Ni Ni Ni Ni Ni Ni B B Ni Ni Ni Ni Ni Ni B B Ni Ni Ni Ni Ni Ni B B Ni Ni Ni Ni Ni Ni B B Ni Ni Ni Ni Ni Ni B B Ni Ni Ni Ni Ni Ni B B Ni Ni Ni Ni Ni Ni B B Ni Ni Ni Ni Ni Ni B B Ni Ni Ni Ni Ni Ni B B Ni Ni Ni Ni Ni Ni B B Ta Ta Ta Ta Ta Ta Ta Ta Ta Ta Ta Ta Ta Ta Ta Ta Ta Ta Ta Ta Ta Ta Ta Ta Ta Ta Ta Ta Ta Ta Ta Ta Ta Ta Ta Ta Ta Ta Ta Ta Ta Ta", "substrate_atoms": 96, "positions_from_the_learned_potential_A": [[-0.38, 4.91, 6.55], [-1.72, 0.43, 6.57], [-1.73, 2.84, 6.57], [-4.17, 0.39, 7.24], [-4.17, 2.88, 7.24], [-2.7, 4.91, 7.39], [-0.58, 1.64, 7.65], [-4.5, 4.9, 8.17], [-2.42, 1.64, 8.56], [-0.9, 6.14, 8.63], [-0.9, 3.67, 8.63], [-3.5, 6.14, 9.43], [-3.49, 3.67, 9.43], [-4.99, 1.64, 9.54], [-1.96, 4.9, 9.86], [-3.17, 1.64, 10.39], [-0.13, 4.91, 10.68], [-1.64, 0.4, 10.78], [-1.64, 2.87, 10.78], [-4.21, 0.4, 11.6], [-4.21, 2.87, 11.6], [-2.71, 4.9, 11.71], [-0.6, 1.63, 12.01], [-4.53, 4.9, 12.54], [-2.43, 1.63, 12.84], [-0.93, 6.14, 12.94], [-0.93, 3.67, 12.94], [-3.5, 6.15, 13.74], [-3.5, 3.66, 13.74], [-5.02, 1.63, 13.85], [-1.98, 4.9, 14.05], [-3.19, 1.64, 14.66], [-0.16, 4.91, 14.95], [-1.68, 0.4, 15.13], [-1.68, 2.87, 15.13], [-4.23, 0.43, 15.89], [-4.23, 2.84, 15.89], [-2.69, 4.91, 15.83], [-0.62, 1.64, 16.19], [-4.52, 4.91, 16.72], [-2.35, 1.64, 17.34], [-0.95, 6.07, 17.47], [-0.95, 3.73, 17.47], [-3.32, 6.06, 17.8], [-3.32, 3.75, 17.8], [-4.96, 1.63, 18.54], [-1.8, 4.9, 19.09], [-1.66, 1.63, 19.24], [-5.52, 4.91, 6.55], [-6.86, 0.43, 6.57], [-6.87, 2.84, 6.57], [-9.31, 0.39, 7.24], [-9.31, 2.88, 7.24], [-7.83, 4.91, 7.39], [-5.72, 1.64, 7.65], [-9.64, 4.9, 8.17], [-7.56, 1.64, 8.56], [-6.04, 6.14, 8.63], [-6.04, 3.67, 8.63], [-8.63, 6.14, 9.43], [-8.63, 3.67, 9.43], [-10.13, 1.64, 9.54], [-7.1, 4.9, 9.86], [-8.31, 1.64, 10.39], [-5.27, 4.91, 10.68], [-6.78, 0.4, 10.78], [-6.78, 2.87, 10.78], [-9.35, 0.4, 11.6], [-9.35, 2.87, 11.6], [-7.85, 4.9, 11.71], [-5.74, 1.63, 12.01], [-9.67, 4.9, 12.54], [-7.57, 1.63, 12.84], [-6.07, 6.14, 12.94], [-6.07, 3.67, 12.94], [-8.61, 6.14, 13.78], [-8.61, 3.67, 13.78], [-10.14, 1.64, 13.9], [-7.1, 4.9, 14.2], [-8.3, 1.63, 14.71], [-5.28, 4.91, 14.94], [-6.77, 0.42, 15.19], [-6.77, 2.85, 15.19], [-9.38, 0.38, 15.94], [-9.38, 2.89, 15.94], [-7.81, 4.9, 16.11], [-5.71, 1.63, 16.54], [-9.71, 4.9, 16.79], [-7.5, 1.63, 17.42], [-5.95, 6.15, 17.37], [-5.94, 3.65, 17.37], [-8.71, 6.13, 18.12], [-8.71, 3.68, 18.12], [-10.16, 1.63, 17.98], [-7.2, 4.9, 18.21], [-8.55, 1.63, 19.21], [-3.4, 3.27, 29.45], [-1.69, 4.9, 28.05], [-3.39, 3.27, 26.4], [-1.68, 4.91, 24.76], [-3.41, 3.27, 23.19], [-1.71, 4.9, 21.57], [-3.35, 3.21, 20.01], [-10.25, 3.27, 29.45], [-8.54, 4.9, 28.05], [-10.25, 3.27, 26.4], [-8.53, 4.91, 24.76], [-10.22, 3.29, 23.16], [-8.48, 4.9, 21.44], [-0.09, 3.24, 19.93], [-6.83, 3.27, 29.45], [-5.11, 4.9, 28.05], [-6.82, 3.27, 26.4], [-5.11, 4.91, 24.76], [-6.84, 3.29, 23.15], [-5.14, 4.9, 21.57], [-6.74, 3.15, 19.78], [-3.4, 6.54, 29.45], [-1.69, 1.63, 28.05], [-3.39, 0.0, 26.4], [-1.68, 1.64, 24.76], [-3.41, 6.54, 23.19], [-1.67, 1.63, 21.62], [-3.34, 0.05, 20.01], [-10.25, 6.54, 29.45], [-8.54, 1.63, 28.05], [-10.25, 0.0, 26.4], [-8.53, 1.64, 24.76], [-10.22, 6.51, 23.16], [-8.52, 1.63, 21.56], [-0.09, 0.02, 19.93], [-6.83, 6.54, 29.45], [-5.11, 1.63, 28.05], [-6.82, 0.0, 26.4], [-5.11, 1.64, 24.76], [-6.84, 6.52, 23.15], [-5.13, 1.63, 21.58], [-6.74, 0.12, 19.78]], "relaxed_positions_A": [[-0.38, 4.91, 6.55], [-1.72, 0.43, 6.57], [-1.73, 2.84, 6.57], [-4.17, 0.39, 7.24], [-4.17, 2.88, 7.24], [-2.7, 4.91, 7.39], [-0.58, 1.64, 7.65], [-4.5, 4.9, 8.17], [-2.42, 1.64, 8.56], [-0.9, 6.14, 8.63], [-0.9, 3.67, 8.63], [-3.5, 6.14, 9.43], [-3.49, 3.67, 9.43], [-4.99, 1.64, 9.54], [-1.96, 4.9, 9.86], [-3.17, 1.64, 10.39], [-0.13, 4.91, 10.68], [-1.64, 0.4, 10.78], [-1.64, 2.87, 10.78], [-4.21, 0.4, 11.6], [-4.21, 2.87, 11.6], [-2.71, 4.9, 11.71], [-0.6, 1.63, 12.01], [-4.53, 4.9, 12.54], [-2.43, 1.63, 12.84], [-0.93, 6.14, 12.94], [-0.93, 3.67, 12.94], [-3.51, 6.15, 13.74], [-3.51, 3.65, 13.74], [-5.03, 1.63, 13.85], [-1.97, 4.9, 14.05], [-3.2, 1.63, 14.66], [-0.14, 4.9, 14.94], [-1.68, 0.4, 15.14], [-1.68, 2.87, 15.14], [-4.24, 0.43, 15.91], [-4.24, 2.84, 15.91], [-2.7, 4.9, 15.82], [-0.6, 1.63, 16.17], [-4.5, 4.9, 16.77], [-2.32, 1.63, 17.35], [-0.93, 6.07, 17.47], [-0.93, 3.74, 17.47], [-3.27, 6.07, 17.82], [-3.27, 3.74, 17.82], [-4.96, 1.63, 18.53], [-1.84, 4.9, 19.08], [-1.69, 1.63, 19.25], [-5.52, 4.91, 6.55], [-6.86, 0.43, 6.57], [-6.87, 2.84, 6.57], [-9.31, 0.39, 7.24], [-9.31, 2.88, 7.24], [-7.83, 4.91, 7.39], [-5.72, 1.64, 7.65], [-9.64, 4.9, 8.17], [-7.56, 1.64, 8.56], [-6.04, 6.14, 8.63], [-6.04, 3.67, 8.63], [-8.63, 6.14, 9.43], [-8.63, 3.67, 9.43], [-10.13, 1.64, 9.54], [-7.1, 4.9, 9.86], [-8.31, 1.64, 10.39], [-5.27, 4.91, 10.68], [-6.78, 0.4, 10.78], [-6.78, 2.87, 10.78], [-9.35, 0.4, 11.6], [-9.35, 2.87, 11.6], [-7.85, 4.9, 11.71], [-5.74, 1.63, 12.01], [-9.67, 4.9, 12.54], [-7.57, 1.63, 12.84], [-6.07, 6.14, 12.94], [-6.07, 3.67, 12.94], [-8.6, 6.14, 13.78], [-8.6, 3.67, 13.78], [-10.14, 1.63, 13.9], [-7.09, 4.9, 14.21], [-8.29, 1.63, 14.72], [-5.27, 4.9, 14.96], [-6.77, 0.42, 15.21], [-6.77, 2.85, 15.21], [-9.36, 0.37, 15.94], [-9.36, 2.9, 15.94], [-7.78, 4.9, 16.13], [-5.72, 1.63, 16.55], [-9.69, 4.9, 16.76], [-7.52, 1.63, 17.43], [-5.94, 6.15, 17.42], [-5.94, 3.66, 17.42], [-8.7, 6.12, 18.15], [-8.7, 3.68, 18.15], [-10.14, 1.63, 17.96], [-7.18, 4.9, 18.29], [-8.58, 1.63, 19.24], [-3.43, 3.27, 29.48], [-1.71, 4.9, 28.08], [-3.42, 3.27, 26.43], [-1.71, 4.9, 24.8], [-3.44, 3.28, 23.2], [-1.72, 4.9, 21.57], [-3.41, 3.23, 20.04], [-10.28, 3.27, 29.48], [-8.56, 4.9, 28.08], [-10.27, 3.27, 26.43], [-8.56, 4.9, 24.8], [-10.24, 3.3, 23.17], [-8.53, 4.9, 21.43], [-0.12, 3.23, 19.94], [-6.85, 3.27, 29.48], [-5.14, 4.9, 28.08], [-6.85, 3.27, 26.43], [-5.13, 4.9, 24.8], [-6.87, 3.28, 23.16], [-5.17, 4.9, 21.59], [-6.76, 3.12, 19.83], [-3.43, 6.54, 29.48], [-1.71, 1.63, 28.08], [-3.42, -0.0, 26.43], [-1.71, 1.63, 24.8], [-3.44, 6.53, 23.2], [-1.71, 1.63, 21.64], [-3.41, 0.03, 20.04], [-10.28, 6.54, 29.48], [-8.56, 1.63, 28.08], [-10.27, -0.0, 26.43], [-8.56, 1.63, 24.8], [-10.24, 6.5, 23.17], [-8.56, 1.63, 21.59], [-0.12, 0.03, 19.94], [-6.85, 6.54, 29.48], [-5.14, 1.63, 28.08], [-6.85, -0.0, 26.43], [-5.13, 1.63, 24.8], [-6.87, 6.52, 23.16], [-5.15, 1.63, 21.6], [-6.76, 0.15, 19.83]], "largest_force_eV_per_A": 0.017}, "notes_on_the_results": {"warnings": ["The joined cell has rearranged, moving an atom of B in Ni₃B by 1.5 Å, and another search could end elsewhere.", "The crystals have begun to react or mix, and the values include that. These atoms have lost at least half of their shortest bonds to their own crystal, and are bonded to the other: 1 Ni of Ni₃B (from B to Ta) and 1 B of Ni₃B (from Ni to Ta).", "Alone, the slab of Ni₃B has rearranged, moving an atom of B by 1.8 Å. Its bare levels are that slab's, and the work is measured against it."]}, "run_times": ["structure search with the learned potential PET-MAD and D3 (138 atoms): 277 s on 16 vCPUs (Intel Xeon).", "r²SCAN+rVV10 relaxation of a slab in our DFT code, 7 runs (42 to 138 atoms): 40 to 593 s each on 16 vCPUs (AMD EPYC, Intel Xeon).", "r²SCAN+rVV10 single point of a slab in our DFT code, 7 runs (42 to 138 atoms): 39 to 970 s each on 16 vCPUs (AMD EPYC, Intel Xeon)."]}